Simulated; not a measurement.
{"formula": "UPdAs2", "space_group": "P4/nmm", "property": "plasma frequency and Fermi velocity", "method": {"name": "r²SCAN", "program": "The DFT code and BoltzTraP2 26.3.1", "known_error": "In our tests on 28 metals, its plasma frequencies missed the measured ones by 13% in the median and were mostly too high, most of all in the magnets Fe and FeSn, at 1.7 and 2.6 times the measured."}, "notes": ["BoltzTraP2 interpolated the bands from 954 irreducible k-points. The sums over the Fermi surface are at 300 K, without spin–orbit coupling, averaged over magnetic domains. The plasma frequency is Drude's, unscreened. All electrons are taken to have one mean free path λ, which isn't calculated. Correlations that make electrons heavier are left out.", "In reality an actinide's 5f bands are much changed by spin–orbit coupling and by correlation, which are left out, so these figures are only a rough guide wherever those bands reach the Fermi level.", "These are the figures of the magnetic order that is given, and can change much with that order.", "The remaining notes are on the crystal's structure and ground state.", "A partly filled 5f shell has several states in r²SCAN, and a calculation can end in one that is up to 0.1 eV per atom above the lowest, with another gap and another ranking of the magnetic orders. In our tests, r²SCAN's volumes for metals with moments on uranium ran from 4% too small to 7% too large.", "DFT can miss strong correlation in the 5f bands of uranium, so the real states at the Fermi level may be quite different.", "r²SCAN can give a metal moments that are too large, or that the real one lacks, and can choose the wrong order."], "caution": "The crystal's structure or ground state is in some doubt; see the notes after the results.", "structure": {"origin_choice": 2, "cell": {"a": 4.002, "c": 9.667}, "sites": [["U", "2c", 0.25, 0.25, 0.2634], ["Pd", "2a", 0.75, 0.25, 0], ["As", "2b", 0.75, 0.25, 0.5], ["As", "2c", 0.25, 0.25, 0.819]], "relaxed_in": "r²SCAN", "starting_structure": "a calculated one from the Materials Project"}, "values": {"plasma_frequency_eV": 3.5, "rms_fermi_velocity_1e5_m_per_s": 4.89, "resistivity_times_mean_free_path_1e-16_ohm_m2": 26.6, "lowest_plasma_frequency_eV": 1.0, "highest_plasma_frequency_eV": 4.23, "resistivity_times_mean_free_path_along_best_axis_1e-16_ohm_m2": 19.1, "resistivity_times_mean_free_path_along_worst_axis_1e-16_ohm_m2": 123, "spin_polarisation_of_current_percent": -64}, "ground_state": {"method": "r²SCAN", "program": "dft", "energy_above_hull_meV_per_atom": 0, "magnetic_order": "ferromagnetic", "kind_of_order_is_decided_in_this_method": false}, "notes_on_the_results": {"notes": ["The plasma frequency is 4.23 eV in the ab plane and 1.00 along c, with a root mean square of 3.50.", "The resistivity times λ is 19.1 × 10⁻¹⁶ Ω m² in the ab plane and 123 along c, with a harmonic mean of 26.6.", "The mean plasma frequency is 1.48 eV for the majority spin and 3.18 eV for the minority spin, which add in squares. In these sums the two spins have 0.30 and 0.08 states per eV and atom, with root-mean-square velocities of 2.33 and 9.53 × 10⁵ m/s. With one relaxation time, the current's spin polarisation is 64%, in favour of the minority spin.", "The remaining notes are on the crystal's structure and ground state.", "The ground state's moments on uranium are the spins alone, without the orbital moments that spin–orbit coupling brings. The real moments on uranium, and their order, may be quite different, and in many such metals they vanish.", "The magnetic order is undecided, since an order that lay near or below parallel spins in rougher runs has no final run on this structure.", "A distortion to a lower symmetry strains the crystal by up to 1.1%, which is averaged out in the structure that is given.", "Spin–orbit coupling takes the ground state's density of states at the Fermi level from 0.43 to 0.52 per eV per atom."]}, "run_times": {"this_property": ["r²SCAN single point with band energies, 6 runs (8 atoms, 576 k-points, spin-polarised): from 1.9 min (bands at 140 k-points) to 2.5 min (bands at 364 k-points) on 16 vCPUs (AMD EPYC), summing to 14 min.", "BoltzTraP2, band interpolation and Boltzmann transport, 3 runs (8 atoms, 13 bands): from 9 s (140 irreducible k-points) to 14 s (954 irreducible k-points) on 4 vCPUs (AMD EPYC), summing to 36 s.", "Together these used 3.7 vCPU-hours."]}}